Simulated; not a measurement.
{"formula": "K5CuO2S", "space_group": "P4/mmm", "property": "electric field gradients and quadrupole couplings", "method": {"name": "r²SCAN+rVV10", "program": "dft", "known_error": "In our tests on 74 crystals, 83 quadrupole couplings of various elements lay typically 10% from the measured ones, and within 25% four times in five, though small ones can be far off."}, "notes": ["The gradients are for atoms at rest. Vzz is the tensor's principal value of largest size. A coupling is the size of eQVzz/h, for the isotope's tabulated quadrupole moment Q (Stone, IAEA, INDC(NDS)-0833, 2021). A site's number counts its element's sites in the structure's order.", "The remaining notes are on the crystal's structure and ground state.", "r²SCAN binds monovalent Cu in oxides too weakly against divalent Cu and the metal, by about 0.1 eV for each Cu atom in our test against measurement. So it makes Cu₂O unstable against CuO and Cu, though the real one is stable.", "r²SCAN+rVV10 puts Cu's and Ag's filled d levels too high, so such a compound's gap is typically 0.6 to 1.1 eV too narrow, and can close."], "structure": {"cell": {"a": 5.177, "c": 8.696}, "sites": [["K", "1a", 0, 0, 0], ["K", "4i", 0, 0.5, 0.2497], ["Cu", "1b", 0, 0, 0.5], ["O", "2g", 0, 0, 0.2954], ["S", "1c", 0.5, 0.5, 0]], "relaxed_in": "r²SCAN+rVV10", "starting_structure": "a calculated one, made by putting other elements into a structure from the Materials Project or the Crystallography Open Database and relaxing it with the learned potential PET-OMat"}, "values": {"sites": {"K1": {"Vzz_1e21_V_per_m2": -5.93, "asymmetry": 0.0, "isotope": "39K", "quadrupole_coupling_size_MHz": 8.65, "highest_NQR_line_MHz": 4.33}, "K2": {"Vzz_1e21_V_per_m2": -5.74, "asymmetry": 0.0, "isotope": "39K", "quadrupole_coupling_size_MHz": 8.38, "highest_NQR_line_MHz": 4.19}, "Cu": {"Vzz_1e21_V_per_m2": -9.94, "asymmetry": 0.0, "Vzz_axis": "along c (towards a neighbouring O)", "isotope": "63Cu", "quadrupole_coupling_size_MHz": 52.9, "highest_NQR_line_MHz": 26.5}, "O": {"Vzz_1e21_V_per_m2": 5.66, "asymmetry": 0.0, "isotope": "17O", "quadrupole_coupling_size_MHz": 3.51, "highest_NQR_line_MHz": 1.05}, "S": {"Vzz_1e21_V_per_m2": -0.41, "asymmetry": 0.0, "isotope": "33S", "quadrupole_coupling_size_MHz": 0.696, "highest_NQR_line_MHz": 0.348}}}, "ground_state": {"method": "r²SCAN+rVV10", "program": "dft", "energy_above_hull_meV_per_atom": 4, "magnetic_order": "none"}, "notes_on_the_results": {"notes": ["By Löwdin's projections, Cu's d orbitals hold 9.57 electrons, and dxy + dx²−y² − (dxz + dyz)/2 − dz² is +0.40, with z along the axis of Vzz. These counts move charge from anions to cations, so they compare only between sites with like neighbours, and to about 0.03 electron. A positive imbalance makes Vzz more positive, but uneven p orbitals, which aren't counted, often outweigh it."]}, "run_times": {"this_property": ["r²SCAN+rVV10 single point with electric field gradients (9 atoms, 150 k-points): 19 s on 4 vCPUs (Intel Xeon).", "r²SCAN+rVV10 single point (9 atoms, 150 k-points): 21 s on 4 vCPUs (Intel Xeon).", "Together these used 2.7 vCPU-minutes."]}}